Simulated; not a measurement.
{"material": "amorphous SiO₂/largely crystalline HfO₂ with an oxide layer of 75% V and 25% Sr", "family": "dipole layers between amorphous silica and largely crystalline hafnia", "design": {"dopant": "V", "codopant": "Sr", "share": 25}, "added_cations_1e14_per_cm2": {"Sr": 1.81, "V": 5.44}, "method": "Learned potentials made this structure. NEP89 quenched the two films, and PET-MAD relaxed them, and then, with every mass set to 25 u, melted the middle of the stack at 5000 K, held it at 3200 K for 4.5 ps, cooled it to 1400 K in 9 ps and then to 100 K, and relaxed it. r²SCAN at 500 eV (PAW, Γ point, dipole correction) then relaxed it for up to 12 steps, towards 0.12 eV/Å. Atoms tagged 0 stayed where the potentials put them, and those tagged 2 moved as one body. The undoped stacks' and crystalline oxides' values were calculated beforehand in the DFT code, with the same PAW files. A threshold shift is the vacuum step of a blank, which is the same stack with a layer of HfO₂, less this stack's.", "check_against_measurements": "This method missed its check: for six elements, differences between mean shifts were 0.32 V off, where 0.25 was allowed and predicting no change gives 0.44. That supports a large change's direction, and not its size. The other quantities are unchecked. Measured with Sr alone, in other stacks: the most negative of five caps of unknown dose (Kirsch et al., Applied Physics Letters, 2008), whose shifts were 0.25 to 0.6 V in size (Sivasubramani et al., VLSI Symposium 2007). No measured shift was compared for V.", "limits": "There is no silicon channel, gate metal or fixed charge, and the layer was put at the interface by hand. The potentials have no explicit long-range electrostatics. PET-MAD's energies favour large dipoles more than r²SCAN's do, so it probably exaggerates differences between layers. The slab's free faces can set its gap. The melt's height is fixed by an assumed volume for each oxide, which the added thickness mostly repeats.", "note": "This is one small glass. Its step scatters from glass to glass by 0.6 to 1.2 V, depending on the layer, so only the mean of many is a prediction. A state's shares are as the DFT code divides it among the atoms, and another division would give other shares.", "zero_of_the_shifts": "The blank only adds HfO₂ to HfO₂, which should shift nothing, yet its vacuum step lies 0.26 ± 0.05 V from that of the stack with no layer, for an unknown cause. So the zero of these shifts is unsure by about that much, and those from the blank were mostly more negative than the measured ones.", "threshold_shift_of_all_cells_V": {"mean": -0.378, "standard_error": 0.071, "cells": 126, "mean_from_the_stack_with_no_layer": -0.111}, "r2SCAN": {"vacuum_step_hafnia_less_silica_eV": -0.726, "slab_gap_eV": 1.413, "highest_filled_state_shares": {"O": 0.94, "Si": 0.0, "Hf": 0.05, "Sr": 0.0, "V": 0.0}, "lowest_empty_state_shares": {"O": 0.23, "Si": 0.0, "Hf": 0.02, "Sr": 0.0, "V": 0.75}, "threshold_shift_V": -0.702, "largest_force_left_eV_per_angstrom": 0.09, "dopants": {"Sr": {"effective_coordination_number": 4.57, "oxygen_bond_angstrom": 2.482, "share_of_its_oxygens_on_Si": 0.33, "share_of_its_oxygens_on_Hf": 0.11}, "V": {"effective_coordination_number": 4.02, "oxygen_bond_angstrom": 1.735, "share_of_its_oxygens_on_Si": 0.17, "share_of_its_oxygens_on_Hf": 0.48}}, "Si_O_Si_bridges": 45, "oxygens_on_one_Si": 6, "O_O_bonds": 0}, "structure_from_the_learned_potentials": {"cell_angstrom": [10.5, 10.5, 30.0], "elements": "O Si Si Si O O O Si O O O Si Si O Si O Si Si Si O Si O O Si O O O Si Si O O O O O Si O O Si O O Si O O O O Si O O Si O O O O Si O Si O O O Si Si O O Si O O O O O O O O O O O O O O O Hf O O O Hf O O O Hf O O Hf O Hf O O O O Hf O O O Hf O O Hf O O Hf Hf Hf O O O Hf O Hf O O O O O Hf Hf Hf Hf O O O Hf Hf O O Hf O O O Hf Hf Hf O Hf O O O O O O O O O O O Sr V O O O V V V O V O O O V Sr O O", "tags": "0011110000011011100100011010011000111010011111001101010011111000110111101221211111121212122121112112222112212112212122121212211112221222112122211111111111111111111111111", "positions_angstrom": [[3.377, 3.662, 6.011], [4.443, 4.417, 6.995], [7.169, 6.556, 9.163], [4.0, 1.654, 14.031], [7.714, 6.952, 12.288], [1.54, 6.945, 12.423], [4.053, 10.207, 8.46], [3.452, 9.07, 7.457], [10.32, 10.194, 5.825], [0.429, 7.787, 7.108], [9.6, 4.135, 7.323], [3.395, 9.725, 12.326], [4.754, 0.307, 9.79], [0.727, 4.237, 5.368], [4.548, 4.371, 12.626], [4.174, 1.8, 9.953], [0.961, 8.125, 11.487], [1.226, 7.245, 8.457], [0.24, 4.218, 8.441], [9.346, 7.235, 14.283], [5.361, 7.169, 6.94], [0.87, 9.965, 8.28], [9.397, 2.346, 5.334], [8.404, 8.112, 11.362], [0.771, 1.297, 10.103], [4.699, 8.564, 6.553], [8.067, 1.679, 11.412], [9.644, 3.925, 5.736], [10.428, 0.563, 8.955], [1.877, 9.411, 11.735], [9.037, 0.014, 9.6], [4.219, 6.012, 6.872], [7.773, 5.666, 7.967], [6.551, 6.678, 5.948], [0.712, 2.773, 10.755], [4.536, 4.2, 11.033], [10.216, 3.704, 9.85], [0.819, 9.331, 6.78], [3.257, 0.742, 12.921], [2.749, 7.837, 8.295], [1.814, 3.294, 6.214], [8.24, 7.606, 9.821], [2.871, 2.178, 15.085], [3.946, 8.617, 13.299], [5.868, 5.316, 12.908], [2.008, 6.016, 13.646], [6.019, 4.172, 6.603], [0.948, 5.666, 8.553], [7.761, 0.336, 10.564], [6.39, 0.418, 9.709], [9.992, 1.498, 7.702], [9.902, 8.434, 11.904], [1.41, 1.772, 5.804], [3.715, 3.329, 9.956], [2.364, 9.515, 6.329], [7.235, 5.285, 6.458], [9.863, 6.863, 18.83], [2.192, 3.41, 10.59], [0.793, 7.732, 9.937], [8.8, 2.709, 12.466], [7.179, 5.44, 11.928], [4.112, 3.984, 8.52], [5.928, 7.349, 8.467], [10.37, 1.303, 6.12], [6.775, 5.539, 10.36], [10.429, 2.732, 12.164], [1.483, 3.366, 7.812], [7.658, 9.546, 11.597], [4.381, 9.863, 11.022], [8.181, 4.206, 12.191], [0.714, 5.116, 14.017], [8.346, 4.826, 5.341], [1.593, 3.838, 19.887], [3.431, 5.365, 22.848], [10.43, 0.114, 22.845], [3.807, 4.775, 20.082], [6.929, 7.892, 22.658], [5.223, 6.916, 20.956], [8.25, 0.788, 16.4], [3.58, 8.474, 20.642], [1.466, 6.393, 20.846], [1.642, 8.274, 17.167], [5.464, 0.138, 17.204], [10.431, 3.891, 24.234], [10.353, 9.343, 18.787], [8.679, 2.597, 24.605], [8.166, 4.005, 17.636], [1.68, 1.227, 23.128], [8.585, 6.734, 21.001], [5.179, 7.849, 24.614], [3.431, 3.889, 24.231], [4.394, 2.298, 18.734], [5.182, 1.226, 23.128], [4.96, 1.491, 21.033], [1.571, 9.065, 20.662], [4.671, 2.958, 13.332], [3.429, 2.638, 22.645], [5.396, 0.387, 19.313], [9.411, 4.25, 20.295], [1.684, 5.037, 24.665], [3.43, 0.111, 22.842], [8.68, 6.483, 23.145], [1.679, 2.597, 24.599], [5.078, 4.847, 17.389], [8.282, 5.339, 19.194], [8.68, 10.294, 24.662], [10.431, 5.367, 22.853], [6.98, 8.192, 20.557], [10.429, 9.146, 24.241], [8.6, 0.352, 19.302], [8.764, 9.312, 20.778], [5.18, 2.596, 24.6], [10.423, 2.642, 22.647], [6.116, 3.244, 17.943], [5.181, 5.036, 24.664], [10.267, 8.03, 20.54], [10.421, 7.894, 22.659], [8.678, 7.85, 24.62], [8.575, 4.706, 15.006], [6.929, 2.64, 22.646], [4.315, 7.359, 16.863], [8.68, 1.23, 23.131], [10.392, 2.652, 20.553], [5.182, 6.478, 23.142], [6.932, 3.889, 24.233], [7.047, 1.645, 18.977], [7.01, 9.61, 19.046], [10.369, 1.43, 18.947], [1.503, 0.074, 19.141], [3.43, 9.145, 24.237], [6.932, 5.365, 22.85], [1.681, 10.292, 24.659], [8.576, 2.792, 15.935], [5.179, 10.292, 24.66], [1.678, 7.85, 24.612], [8.682, 5.038, 24.666], [5.173, 6.052, 18.921], [3.511, 2.724, 20.474], [6.93, 9.144, 24.24], [3.353, 7.127, 19.177], [1.68, 6.48, 23.142], [6.931, 0.112, 22.845], [3.428, 7.89, 22.657], [8.86, 1.394, 21.003], [2.134, 5.543, 17.828], [10.437, 6.299, 16.48], [8.609, 2.134, 13.947], [3.29, 5.177, 13.196], [5.232, 0.837, 14.631], [9.264, 8.618, 16.542], [6.532, 2.522, 16.118], [0.129, 2.609, 16.143], [9.149, 9.89, 14.359], [9.834, 5.823, 14.906], [1.924, 0.76, 17.315], [6.86, 9.484, 15.156], [1.822, 1.457, 20.79], [1.409, 1.489, 15.846], [10.355, 7.859, 17.415], [2.24, 5.429, 19.614], [2.48, 6.673, 15.093], [6.441, 0.458, 15.908], [0.825, 0.296, 14.899], [3.47, 10.057, 19.257], [6.462, 4.549, 19.587], [2.722, 6.94, 16.821], [5.498, 7.555, 14.545], [5.328, 9.433, 20.843], [6.946, 6.987, 18.862]]}, "structure_after_r2SCAN": {"cell_angstrom": [10.5, 10.5, 30.0], "elements": "O Si Si Si O O O Si O O O Si Si O Si O Si Si Si O Si O O Si O O O Si Si O O O O O Si O O Si O O Si O O O O Si O O Si O O O O Si O Si O O O Si Si O O Si O O O O O O O O O O O O O O O Hf O O O Hf O O O Hf O O Hf O Hf O O O O Hf O O O Hf O O Hf O O Hf Hf Hf O O O Hf O Hf O O O O O Hf Hf Hf Hf O O O Hf Hf O O Hf O O O Hf Hf Hf O Hf O O O O O O O O O O O Sr V O O O V V V O V O O O V Sr O O", "tags": "0011110000011011100100011010011000111010011111001101010011111000110111101221211111121212122121112112222112212112212122121212211112221222112122211111111111111111111111111", "positions_angstrom": [[3.377, 3.662, 6.011], [4.443, 4.417, 6.995], [7.168, 6.558, 9.162], [3.91, 1.646, 14.077], [7.748, 6.961, 12.282], [1.491, 6.977, 12.414], [4.053, 10.207, 8.46], [3.452, 9.07, 7.457], [10.32, 10.194, 5.825], [0.429, 7.787, 7.108], [9.6, 4.135, 7.323], [3.356, 9.77, 12.3], [4.755, 0.308, 9.785], [0.727, 4.237, 5.368], [4.568, 4.377, 12.646], [4.156, 1.79, 9.93], [0.941, 8.16, 11.467], [1.226, 7.245, 8.457], [0.24, 4.218, 8.441], [9.489, 7.119, 14.283], [5.361, 7.169, 6.94], [0.87, 9.965, 8.28], [9.397, 2.346, 5.334], [8.393, 8.132, 11.342], [0.779, 1.304, 10.09], [4.699, 8.564, 6.553], [8.083, 1.706, 11.372], [9.644, 3.925, 5.736], [10.428, 0.563, 8.955], [1.855, 9.452, 11.674], [9.037, 0.013, 9.592], [4.219, 6.012, 6.872], [7.773, 5.666, 7.967], [6.551, 6.678, 5.948], [0.727, 2.773, 10.752], [4.578, 4.125, 11.065], [10.224, 3.696, 9.848], [0.819, 9.331, 6.78], [3.228, 0.794, 12.883], [2.749, 7.837, 8.295], [1.814, 3.294, 6.214], [8.237, 7.617, 9.804], [2.748, 2.039, 15.147], [3.844, 8.66, 13.294], [5.935, 5.249, 12.929], [2.055, 6.078, 13.616], [6.019, 4.172, 6.603], [0.948, 5.666, 8.553], [7.761, 0.352, 10.55], [6.388, 0.437, 9.7], [9.992, 1.498, 7.702], [9.885, 8.476, 11.883], [1.41, 1.772, 5.804], [3.726, 3.322, 9.958], [2.364, 9.515, 6.329], [7.235, 5.285, 6.458], [9.841, 6.642, 18.891], [2.205, 3.42, 10.589], [0.775, 7.736, 9.927], [8.818, 2.725, 12.437], [7.214, 5.45, 11.929], [4.112, 3.984, 8.52], [5.928, 7.349, 8.467], [10.37, 1.303, 6.12], [6.768, 5.56, 10.371], [10.448, 2.724, 12.162], [1.483, 3.366, 7.812], [7.637, 9.559, 11.572], [4.385, 9.878, 11.027], [8.254, 4.242, 12.152], [0.854, 5.055, 14.016], [8.346, 4.826, 5.341], [1.67, 3.591, 19.963], [3.497, 5.136, 22.992], [10.496, -0.115, 22.989], [3.844, 4.511, 20.264], [6.996, 7.663, 22.801], [5.307, 6.685, 21.138], [8.19, 0.632, 16.196], [3.637, 8.267, 20.8], [1.449, 6.125, 20.957], [1.652, 8.164, 17.4], [5.545, -0.035, 17.264], [10.497, 3.662, 24.377], [10.355, 9.115, 18.896], [8.745, 2.368, 24.749], [8.178, 3.836, 17.702], [1.746, 0.998, 23.271], [8.658, 6.483, 21.13], [5.245, 7.62, 24.757], [3.497, 3.66, 24.374], [4.456, 2.053, 18.868], [5.248, 0.998, 23.271], [5.035, 1.245, 21.156], [1.61, 8.818, 20.76], [4.516, 3.03, 13.474], [3.495, 2.409, 22.788], [5.457, 0.153, 19.418], [9.52, 4.01, 20.35], [1.75, 4.808, 24.808], [3.496, -0.118, 22.986], [8.746, 6.254, 23.288], [1.746, 2.368, 24.742], [5.105, 4.64, 17.572], [8.315, 5.08, 19.314], [8.747, 10.065, 24.805], [10.497, 5.138, 22.996], [7.032, 7.956, 20.702], [10.495, 8.918, 24.384], [8.658, 0.131, 19.508], [8.83, 9.068, 20.947], [5.246, 2.367, 24.743], [10.489, 2.413, 22.79], [6.152, 3.02, 18.057], [5.247, 4.807, 24.807], [10.309, 7.774, 20.676], [10.487, 7.665, 22.802], [8.744, 7.622, 24.763], [8.734, 4.65, 15.129], [6.995, 2.411, 22.789], [4.127, 7.141, 16.979], [8.746, 1.001, 23.274], [10.483, 2.419, 20.693], [5.248, 6.25, 23.285], [6.998, 3.66, 24.376], [7.132, 1.406, 19.05], [7.084, 9.379, 19.193], [10.421, 1.171, 19.11], [1.566, -0.18, 19.228], [3.496, 8.916, 24.38], [6.998, 5.136, 22.993], [1.748, 10.063, 24.802], [8.526, 2.692, 15.922], [5.245, 10.063, 24.803], [1.744, 7.622, 24.755], [8.748, 4.809, 24.809], [5.217, 5.768, 19.154], [3.572, 2.47, 20.614], [6.996, 8.916, 24.383], [3.414, 6.846, 19.437], [1.746, 6.251, 23.285], [6.997, -0.117, 22.989], [3.494, 7.661, 22.8], [8.917, 1.195, 21.162], [2.123, 5.395, 17.96], [10.714, 6.289, 16.478], [8.562, 2.193, 13.915], [3.395, 5.366, 13.11], [5.133, 0.824, 14.691], [9.13, 8.365, 16.69], [6.521, 2.401, 16.191], [0.044, 2.349, 16.225], [9.096, 9.642, 14.435], [9.998, 5.739, 14.951], [1.906, 0.565, 17.404], [6.727, 9.337, 15.081], [1.891, 1.208, 20.91], [1.348, 1.264, 15.934], [10.299, 7.713, 17.56], [2.283, 5.209, 19.739], [2.504, 6.748, 15.051], [6.394, 0.314, 15.881], [0.785, 0.043, 15.0], [3.532, 9.818, 19.364], [6.523, 4.268, 19.754], [2.544, 6.781, 16.857], [5.201, 7.492, 14.647], [5.39, 9.204, 20.963], [6.968, 6.738, 19.021]]}, "run_times": ["melt and quench of 2 cells with the learned potential PET-MAD, 64 runs (169 atoms): 2,301 to 7,429 s each on 4 vCPUs (AMD EPYC, Intel Xeon).", "r²SCAN relaxation, 128 runs (169 atoms): 111 to 795 s each on 16 vCPUs (AMD EPYC, Intel Xeon).", "HSE06 single point, 4 runs (169 atoms): 723 to 1,147 s each on 16 vCPUs (AMD EPYC, Intel Xeon)."]}